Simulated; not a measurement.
{"formula": "InSiP3", "space_group": "Pnma", "property": "lattice thermal conductivity", "of": {"temperature_K": 300}, "method": {"name": "the phonons' Boltzmann equation with three-phonon, four-phonon and isotope scattering, and wave-like tunnelling between branches, on forces from r²SCAN", "program": "The DFT code, phono3py 4.13 and FourPhonon 1.3, with our own scripts for the force constants", "known_error": "In our test of r²SCAN near 300 K on 44 crystals that are bonded in three dimensions, it lay typically 13% above single crystals' measured values and 50% above polycrystals', and one in ten was off by a factor of 2."}, "notes": ["The crystal is taken as perfectly ordered, and any mixing of its elements on one kind of site, as in a solid solution, would usually lower the conductivity, and greatly if their masses differ widely.", "The conductivity is a mean over directions, for the perfect lattice as it is at 0 K, whether or not that survives to this temperature.", "The force constants were fitted to the forces in 70 randomly displaced supercells, without the long-range forces of Born charges, for which the crystal's gap in r²SCAN is too narrow.", "The strongest bonds set the cubic forces' share, which says little of a loosely held atom.", "The carriers' medians are weighted by the heat that each mode carries, and that of the free path needn't be the product of the other two. These medians follow whichever modes still carry the heat, so more scattering can raise them.", "Branches are counted from the lowest at each wavevector.", "The phonons' mesh has 315 wavevectors, and a listed mode's share of the heat is that of all its equivalent wavevectors together. The modes nearest Γ also stand for the longer waves that the mesh misses, so their shares, and those of the lowest frequencies, depend on the mesh.", "Tunnelling between branches is in the conductivity, and is left out of the shares of the heat and of the medians.", "An element's sites are numbered in the order in which the structure lists them.", "Wavevectors q are in the reciprocal axes of the conventional cell."], "caution": "The crystal's structure or ground state is in some doubt; see the notes after the results.", "values": {"conductivity_W_per_m_K": 3.9, "conductivity_by_axis_W_per_m_K": {"a": 4.1, "b": 4.9, "c": 2.6}, "isotopically_pure_conductivity_W_per_m_K": 3.9, "conductivity_in_100_nm_grains_W_per_m_K": 2.5, "conductivity_by_axis_within_one_100_nm_grain_W_per_m_K": {"a": 2.6, "b": 3.8, "c": 1.3}, "frequency_below_which_heat_is_carried_in_100_nm_grains_cm-1": {"50%": 103, "90%": 240}, "percent_of_heat_by_the_lowest_three_branches_in_100_nm_grains": 29, "lattice_thermal_diffusivity_mm2_per_s": 2.3, "isochoric_heat_capacity_MJ_per_m3_K": 1.72, "heat_carriers": {"median_free_path_nm": 25, "median_speed_km_per_s": 3.0, "median_lifetime_ps": 10.0, "percent_of_heat_capacity_that_carries_half_the_heat": 0.8}, "frequency_below_which_heat_is_carried_cm-1": {"50%": 53, "90%": 187}, "percent_of_heat_by_frequency_cm-1": {"0 to 50": 45, "50 to 100": 19, "100 to 150": 12, "150 to 200": 15, "200 to 250": 3, "250 to 300": 2, "over 300": 4}, "percent_of_heat_by_branch": {"1": 15, "2": 23, "3": 11, "4": 6, "5": 1, "6": 1, "7 to 60": 44}, "modes_that_carry_the_most_heat": [{"branch": 2, "at": "q = (0, 0, 1/7)", "equivalent_wavevectors": 2, "frequency_cm-1": 24, "speed_km_per_s": 3.2, "lifetime_ps": 170, "percent_of_heat": 6.5}, {"branch": 3, "at": "q = (1/9, 0, 0)", "equivalent_wavevectors": 2, "frequency_cm-1": 39, "speed_km_per_s": 6.3, "lifetime_ps": 43, "percent_of_heat": 4.7}, {"branch": 2, "at": "q = (1/9, 0, 0)", "equivalent_wavevectors": 2, "frequency_cm-1": 20, "speed_km_per_s": 3.1, "lifetime_ps": 160, "percent_of_heat": 4.3}, {"branch": 1, "at": "q = (0, 1/5, 1/7)", "equivalent_wavevectors": 4, "frequency_cm-1": 32, "speed_km_per_s": 3.0, "lifetime_ps": 45, "percent_of_heat": 2.3}, {"branch": 3, "at": "q = (0, 1/5, 0)", "equivalent_wavevectors": 2, "frequency_cm-1": 42, "speed_km_per_s": 5.5, "lifetime_ps": 24, "percent_of_heat": 2.3}, {"branch": 4, "at": "q = (1/9, 1/5, 0)", "equivalent_wavevectors": 4, "frequency_cm-1": 53, "speed_km_per_s": 5.0, "lifetime_ps": 16, "percent_of_heat": 2.1}, {"branch": 4, "at": "q = (1/9, 0, 1/7)", "equivalent_wavevectors": 4, "frequency_cm-1": 54, "speed_km_per_s": 5.2, "lifetime_ps": 14, "percent_of_heat": 2.1}, {"branch": 2, "at": "q = (0, 1/5, 0)", "equivalent_wavevectors": 2, "frequency_cm-1": 22, "speed_km_per_s": 3.3, "lifetime_ps": 62, "percent_of_heat": 2.1}], "heat_capacity_weighted_anharmonic_linewidth_percent_of_frequency": 1.5, "cubic_forces_at_classical_thermal_displacements_percent_of_harmonic": 16, "four_phonon_percent_of_heat_carrying_phonons_scattering": 12, "tunnelling_percent_of_conductivity": 4}, "structure": {"cell": {"a": 6.124, "b": 10.182, "c": 6.58}, "sites": [["In", "4a", 0, 0, 0], ["Si", "4c", 0.0005, 0.25, 0.4199], ["P", "4c", 0.1296, 0.25, 0.1011], ["P", "8d", 0.0968, 0.0665, 0.5927]], "relaxed_in": "r²SCAN", "starting_structure": "a calculated one from the Alexandria database"}, "ground_state": {"method": "r²SCAN", "program": "dft", "energy_above_hull_meV_per_atom": 19, "magnetic_order": "none"}, "notes_on_the_results": {"notes": ["The conductivity would be 15% higher without four-phonon scattering, and 1% higher in the relaxation-time approximation.", "Our own correction for the longest sound waves, which phono3py's mesh samples poorly, gives 16% of the conductivity.", "The grains' walls are taken to scatter every phonon. The conductivity in grains includes 0.14 W/(m K) of tunnelling, which was calculated again with the walls' scattering added to the modes' widths. The values by axis within one grain include tunnelling.", "Tunnelling isn't calculated again for the mean values without four-phonon scattering and with one isotope of each element, but is held at 0.14 W/(m K).", "By the fitted force constants, the lowest optical mode at Γ is 44 cm⁻¹, with 87% of its kinetic energy on In and 13% on P (11% on P2); and the lowest mode of the waves that double the cell, at q = (0, 1/2, 0), is 44 cm⁻¹, moving the atoms mostly along c, with 78% of its kinetic energy on In and 19% on P (16% on P2). A mode can be low because its atoms are heavy, so these shares needn't show which atom is held most loosely.", "A separate calculation of its harmonic spectrum, by frozen waves, found no imaginary mode at its own wavevectors.", "The remaining notes are on the crystal's structure and ground state.", "In r²SCAN, a gap as narrow as this crystal's is often half the real one, or less."]}, "run_times": {"this_property": ["Drawing of randomly displaced supercells: 2 s on 4 vCPUs (Intel Xeon).", "r²SCAN single point, 74 runs: from 12 s (60 atoms, 16 k-points) to 2.1 min (100 atoms, 48 k-points) on 16 vCPUs (Intel Xeon), summing to 49 min.", "phono3py and FourPhonon, phonon Boltzmann transport with three-phonon scattering and randomly sampled four-phonon processes, after a fit of force constants to given forces (20 atoms, 315 three-phonon q-points): 7.6 min on 16 vCPUs (AMD EPYC).", "Together these used 15 vCPU-hours."]}}